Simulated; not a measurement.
{"property": "how strain changes a hop's barrier", "host": "zinc-blende CdTe", "formula": "CdTe", "defect": "an interstitial Li", "symbol": "Li_i", "method": "Plane-wave PAW DFT, in a supercell of 256 sites with one k-point away from Γ, Gaussian smearing of 0.01 eV and no symmetry, at 0 K and without vibrations, dispersion or spin–orbit coupling. The starts are the lowest form and the highest saddle of the lowest path for long-range travel that a search with elastic bands had found in r²SCAN, without strain and with an older build. r²SCAN relaxed the atoms to 0.005 eV/Å without strain, and to 0.01 at each strain of the series. The saddle, to twice those forces, came from a minimum-mode search that tested its curvature and order once but not its ends, and was mostly followed by relaxations across that mode and our own Newton steps along it. HSE06 and PBEsol each moved the atoms again, without strain. Each method has its own lattice and elastic constants, and its cutoff's middle is 450 eV in r²SCAN, 390 eV in HSE06 and 390 eV in PBEsol. Each relaxed cell was searched for lower electronic states. A strained one starts from the unstrained structure and magnetic order, so another form may come lower under strain. Dipoles come from the stress less the perfect supercell's, averaged over the defect's own symmetry. Charged formation energies have Kumagai and Oba's correction, with r²SCAN's static permittivity and its slope in the strain. Their dipoles take the band edge's own slope, in place of the program's estimated offset. A barrier is a plain difference of energies.", "known_error": "This kind missed its check against measurements. The main methods missed five measured migration volumes, all small, by 93% of their mean size on average. Only one was in a host with a gap, germanium, where r²SCAN has the right sign but over twice the size. No saddle's anisotropy was checked. A migration volume can depend on the supercell's size, mostly in oxides and Ge. In r²SCAN a larger supercell changed 13 of 77 migration volumes by over 10% and 0.5 Å³, with a median of 19% among those. Ten of them were among the 32 in oxides, and two among the five in Ge.", "definitions": "Strain and stress are positive in tension. The conventional cell's a lies along x and its b in the plane of x and y, and tensors are listed as xx, yy, zz, yz, xz and xy. The elastic dipole is minus the formation energy's slope in the strain, with the atoms' chemical potentials fixed. The relaxation volume is that energy's slope in the pressure, where 1 Å³ is 6.24 meV/GPa. It's the crystal's change of volume at a fixed number of sites. An atom's listed neighbours are only its nearest, and may leave out bonds that are over about a tenth longer. A charged defect's values depend on where its electrons go, and have the Fermi level tied to the valence band's top unless they name the conduction band. Where a strain splits either edge, dipoles and slopes take its mean. The barrier is the saddle's energy over the lowest form's, which needn't lie beside it, and leaves out the defect's formation. The migration dipole is the saddle's less the mean over the lowest form's orientations, and a positive migration volume means that pressure raises the barrier. Under biaxial strain the crystal is a film on the named plane with a free face, and under uniaxial stress a bar along the named direction with free sides, both by linear elasticity. Slopes are for the printed orientation under each equivalent plane or direction. The series takes at each sign the one that lowers the energy most, as if the defect could turn, and does so for the form and the saddle separately, so it gives the easiest copy of this hop, which needn't be enough for long-range travel. The barrier's slopes hold only while a strain splits the lowest form's orientations by less than kT.", "notes": ["This charge needn't be the stable one at a given Fermi level."], "host_crystal": {"space_group": "F-43m", "a_b_c_Å": {"r²SCAN": [6.557, 6.557, 6.557], "HSE06": [6.564, 6.564, 6.564], "PBEsol": [6.489, 6.489, 6.489]}, "volume_per_atom_Å3": {"r²SCAN": 35.25, "HSE06": 35.35, "PBEsol": 34.16}, "bulk_modulus_GPa": {"r²SCAN": 40, "HSE06": 40, "PBEsol": 41}, "elastic_constants_in_r²SCAN_GPa": {"C11": 52, "C12": 35, "C44": 20}, "band_gap_eV": {"r²SCAN": 1.17, "HSE06": 1.5, "PBEsol": 0.65}, "gap_under_pressure_meV_per_GPa": {"r²SCAN": 79.7, "HSE06": 86.0, "PBEsol": 70.5}}, "lowest_form": {"charge": 1, "net_spin_μB": 0, "structure_in_r²SCAN": {"point_group_within_0.04_Å": "-43m", "in_words": "One Li lies between the sites, with 4 Te at 2.83 Å and 6 Cd at 3.37 Å.", "nearest_atoms_Å": ["Li 0.00 0.00 0.00", "Te -1.63 -1.63 1.63", "Te 1.63 1.63 1.63", "Te 1.63 -1.63 -1.63", "Te -1.63 1.63 -1.63", "Cd 0.00 0.00 3.37", "Cd 0.00 0.00 -3.37", "Cd 0.00 -3.37 0.00", "Cd 3.37 0.00 0.00", "Cd -3.37 0.00 0.00", "Cd 0.00 3.37 0.00"]}, "Bader_charges_and_volumes_in_r²SCAN": "Li +0.89 e and 4.1 Å³; the perfect host's Cd +0.62 e and 24.9 Å³; the perfect host's Te -0.62 e and 45.6 Å³", "elastic_dipole_eV": {"r²SCAN": [3.4, 3.4, 3.4, 0.0, 0.0, 0.0], "HSE06": [3.3, 3.3, 3.3, 0.0, 0.0, 0.0], "PBEsol": [3.4, 3.4, 3.4, 0.0, 0.0, 0.0]}, "relaxation_volume_Å3": {"r²SCAN": 13.5, "HSE06": 13.3, "PBEsol": 13.2}, "relaxation_volume_with_the_Fermi_level_at_the_conduction_band_Å3": {"r²SCAN": 26.3, "HSE06": 27.0, "PBEsol": 24.5}}, "saddle": {"charge": 1, "net_spin_μB": 0, "structure_in_r²SCAN": {"point_group_within_0.04_Å": "3m", "in_words": "One Li lies between the sites, with 3 Te at 2.74 Å and 3 Cd at 2.92 Å.", "nearest_atoms_Å": ["Li 0.00 0.00 0.00", "Te 0.73 0.73 2.53", "Te 0.73 -2.53 -0.73", "Te -2.53 0.73 -0.73", "Cd -1.01 -1.01 -2.55", "Cd 2.55 -1.01 1.01", "Cd -1.01 2.55 1.01"]}, "Bader_charges_and_volumes_in_r²SCAN": "Li +0.88 e and 4.2 Å³", "elastic_dipole_eV": {"r²SCAN": [3.7, 3.7, 3.7, 0.2, 0.2, -0.2], "HSE06": [3.5, 3.5, 3.5, 0.2, 0.2, -0.2], "PBEsol": [3.8, 3.8, 3.8, 0.2, 0.2, -0.2]}, "relaxation_volume_Å3": {"r²SCAN": 14.6, "HSE06": 14.1, "PBEsol": 14.8}, "relaxation_volume_with_the_Fermi_level_at_the_conduction_band_Å3": {"r²SCAN": 27.4, "HSE06": 27.9, "PBEsol": 26.1}}, "hop": {"largest_moves_between_its_ends": "Li by (1.6, 1.7, -1.6) Å", "barrier_eV": {"r²SCAN": 0.3, "HSE06": 0.3, "PBEsol": 0.28}, "migration_dipole_eV": {"r²SCAN": [0.3, 0.3, 0.3, 0.2, 0.2, -0.2], "HSE06": [0.2, 0.2, 0.2, 0.2, 0.2, -0.2], "PBEsol": [0.4, 0.4, 0.4, 0.2, 0.2, -0.2]}, "migration_volume_Å3": {"r²SCAN": 1.1, "HSE06": 0.8, "PBEsol": 1.6}, "slopes_of_the_barrier": {"meV_per_%_of_biaxial_strain": {"(0 0 1), (0 1 0), (1 0 0)": {"r²SCAN": -2, "HSE06": -1, "PBEsol": -3}}, "meV_per_%_of_strain_under_uniaxial_stress": {"[1 1 0], [1 0 -1], [0 1 -1]": {"r²SCAN": 1, "HSE06": 1, "PBEsol": 1}, "[1 -1 0], [0 1 1], [1 0 1]": {"r²SCAN": -3, "HSE06": -2, "PBEsol": -3}}}, "classical_rates_with_an_assumed_prefactor_of_1e13_per_s": {"at_400_°C": {"log10_of_hops_per_s": {"r²SCAN": 10.7, "HSE06": 10.7, "PBEsol": 10.9}, "factor_at_1_GPa_of_pressure": {"r²SCAN": 0.89, "HSE06": 0.91, "PBEsol": 0.85}, "range_of_the_methods_in_decades": 0.2}}}, "agreement_of_the_methods": "Each of the defect's volumes and slopes has 3 methods. Of the 5 that aren't close to zero, they agree on every sign, and their range is a median 7% of the largest size.", "series_in_r²SCAN": {"hydrostatic_pressure": {"volume_change_%": [-1.5, 0.0, 1.5], "pressure_GPa": [0.63, 0.0, -0.58], "lowest_form": {"mean_distance_from_Li_to_its_4_nearest_Te_Å": [2.818, 2.829, 2.841]}, "saddle": {"mean_distance_from_Li_to_its_3_nearest_Te_Å": [2.724, 2.736, 2.747]}, "barrier_eV": [0.307, 0.303, 0.299]}, "biaxial_strain_on_(0 0 1)_unless_another_is_named": {"strain_%": [-2.0, -1.0, 0.0, 1.0, 2.0], "stress_GPa": [-0.84, -0.41, 0.0, 0.38, 0.74], "volume_change_per_unit_strain": 0.65, "lowest_form": {"mean_distance_from_Li_to_its_4_nearest_Te_Å": [2.819, 2.824, 2.829, 2.835, 2.84]}, "saddle": {"mean_distance_from_Li_to_its_3_nearest_Te_Å": [2.726, 2.731, 2.736, 2.741, 2.747]}, "barrier_eV": [0.304, 0.304, 0.303, 0.3, 0.296]}, "uniaxial_stress_along_[1 1 0]_unless_another_is_named": {"strain_%": [-1.0, 0.0, 1.0], "stress_GPa": [-0.4, 0.0, 0.39], "volume_change_per_unit_strain": 0.33, "lowest_form": {"mean_distance_from_Li_to_its_4_nearest_Te_Å": [2.827, 2.829, 2.832]}, "saddle": {"direction": ["[1 1 0]", null, "[1 -1 0]"], "mean_distance_from_Li_to_its_3_nearest_Te_Å": [2.735, 2.736, 2.74]}, "barrier_eV": [0.301, 0.303, 0.3]}}, "run_times": ["r²SCAN relaxation and search for lower states of the perfect supercell, in the DFT code (256 atoms): 874 s on 32 vCPUs (Intel Xeon).", "r²SCAN relaxation and search for lower states, in the DFT code (257 atoms): 791 s on 32 vCPUs (AMD EPYC 9755).", "r²SCAN relaxations and searches for lower states under strain of the perfect supercell, in the DFT code, 4 runs (256 atoms): 649 to 2,309 s each on 32 vCPUs (AMD EPYC, AMD EPYC 9755).", "r²SCAN relaxations and searches for lower states under strain, in the DFT code (257 atoms): 6,014 s on 32 vCPUs (AMD EPYC 9755).", "r²SCAN saddle search and search for lower states, in the DFT code (257 atoms): 3,018 s on 32 vCPUs (Intel Xeon 6975P-C).", "r²SCAN saddle searches and searches for lower states under strain, in the DFT code (257 atoms): 6,194 s on 32 vCPUs (AMD EPYC 9755).", "HSE06 relaxation and search for lower states of the perfect supercell, in the DFT code (256 atoms): 171 s on one H100.", "HSE06 relaxation and search for lower states, in the DFT code (257 atoms): 175 s on one H100.", "HSE06 saddle search and search for lower states, in the DFT code (257 atoms): 190 s on one H100.", "PBEsol relaxation and search for lower states of the perfect supercell, in the DFT code (256 atoms): 576 s on 32 vCPUs (AMD EPYC 9755).", "PBEsol relaxation and search for lower states, in the DFT code (257 atoms): 573 s on 32 vCPUs (Intel Xeon 6975P-C).", "PBEsol saddle search and search for lower states, in the DFT code (257 atoms): 849 s on 32 vCPUs (Intel Xeon 6975P-C)."]}